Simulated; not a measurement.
{"formula": "BiRuO4", "space_group": "Cmcm", "property": "dielectric response", "method": {"name": "r²SCAN finite displacements for the vibrations and the Born charges, by forces and Berry phases, and PBEsol+U (U = 3.5 eV on Ru) perturbation theory for the electronic permittivity, at 0 K, in its magnetic order and averaged over that order's domains", "program": "dft", "known_error": "In our tests on magnetic insulators, nearly all with a U, PBEsol's electronic permittivity on its own structures was typically 17% above the measured one (17 crystals, whose mean errors ran from 5 to 40%), and in CrN, where it stood in as it does here, both permittivities were about 35% above those of one measured film, but no tested crystal had a moment on a 4d or 5d metal."}, "notes": ["The indices and the reflectance, at normal incidence, hold well below the gap and above the vibrations, and the polarisability is by Clausius and Mossotti's relation. A single permittivity is a mean over directions, and the single index and the reflectance follow from the mean electronic permittivity. The principal indices are listed lowest first, and the birefringence is their spread.", "Tensors have x along a and y in the plane of a and b, and a Born tensor is that of the atom at its site's listed position, with a row for each direction of the field. An element's sites are numbered in the structure's order.", "The listed frequencies are harmonic, at Γ and transverse, with each degenerate set given once. Stability away from Γ wasn't calculated.", "The values leave out spin–orbit coupling.", "The remaining notes are on the crystal's structure and ground state.", "The magnetic orders were compared without spin–orbit coupling, which is strong on Ru, and can change which is lowest.", "r²SCAN can choose the wrong magnetic order, or give one to a crystal that really has none."], "caution": "Some of these results are doubtful; see the notes after them.", "structure": {"cell": {"a": 3.853, "b": 14.692, "c": 5.498}, "sites": [["Bi", "4c", 0, 0.3149, 0.25], ["Ru", "4c", 0, 0.0854, 0.25], ["O", "4a", 0, 0, 0], ["O", "4c", 0, 0.5949, 0.25], ["O", "8f", 0, 0.188, 0.0145]], "relaxed_in": "r²SCAN", "starting_structure": "a calculated one from the Open Quantum Materials Database"}, "values": {"static_permittivity": 74.3, "electronic_permittivity": 14.7, "ionic_permittivity": 59.7, "refractive_index": 3.83, "principal_refractive_indices": [3.242, 4.047, 4.133], "birefringence": 0.891, "reflectance_below_the_gap": 0.343, "electronic_polarisability_Å3_per_formula_unit": 15.2, "static_permittivity_tensor": [[103, 0, 0], [0, 26.9, 0], [0, 0, 93.4]], "electronic_permittivity_tensor": [[17.1, 0, 0], [0, 10.5, 0], [0, 0, 16.4]], "born_charges_e": [{"site": "Bi", "mean": 5.06, "tensor": [[5.16, 0, 0], [0, 4.44, 0], [0, 0, 5.58]]}, {"site": "Ru", "mean": 9.1, "tensor": [[11.62, 0, 0], [0, 6.25, 0], [0, 0, 9.44]]}, {"site": "O1", "mean": -3.21, "tensor": [[-1.68, 0, 0], [0, -2.19, -1.5], [0, -4.4, -5.75]]}, {"site": "O2", "mean": -4.3, "tensor": [[-9.42, 0, 0], [0, -1.41, 0], [0, 0, -2.07]]}, {"site": "O3", "mean": -3.33, "tensor": [[-2.84, 0, 0], [0, -3.54, 0.98], [0, 0.51, -3.6]]}], "infrared_active_frequencies_cm-1": [46, 76, 107, 146, 219, 277, 286, 289, 353, 379, 429, 456, 505, 572, 750, 814], "permittivity_that_each_adds": [8.54, 3.04, 12.5, 2.17, 20.0, 0.48, 0.47, 3.77, 1.47, 1.43, 1.66, 1.19, 1.7, 0.1, 1.08, 0.04], "other_optical_frequencies_cm-1": [63, 112, 112, 122, 192, 239, 261, 293, 318, 346, 367, 382, 456, 481, 481, 540, 628], "highest_polar_longitudinal_frequency_cm-1": 840}, "ground_state": {"method": "r²SCAN", "program": "dft", "energy_above_hull_meV_per_atom": 16, "magnetic_order": "antiferromagnetic"}, "notes_on_the_results": {"notes": ["Perturbation theory here doesn't take r²SCAN with spin, so the electronic permittivity is PBEsol+U's, on the same structure. HSE06 gave no electronic permittivity. The response to a field didn't converge with the k-points of our usual mesh, and no finer one was run. So PBEsol stood in for HSE06, with a U of 3.5 eV on Ru. In our tests PBEsol+U's value was 8 to 34% above HSE06's in seven magnets, and 81% in one with a narrow gap, so it doesn't compare well with another crystal's in HSE06.", "Of the 59.7 that the ions add to the mean permittivity, 20.0 comes from the vibration at 219 cm⁻¹ (kinetic energy 72% O and 28% Ru), 12.5 from that at 107 cm⁻¹ (85% O and 11% Bi) and 8.54 from that at 46 cm⁻¹ (45% O, 30% Bi and 25% Ru). The polar vibrations' mean frequency, weighted by what each adds and taken over inverse squares, is 97 cm⁻¹.", "The lowest optical vibration's kinetic energy is 45% O, 30% Bi and 25% Ru, and the highest one's 98% O.", "With so narrow a gap the electronic permittivity can be far off.", "Whether it has a gap depends on its magnetic state, since it is a metal in at least one other that was tried.", "The structure's symmetry forbids piezoelectricity.", "For comparison, the crystal was relaxed again and calculated wholly in PBEsol, with a U of 3.5 eV on Ru. Its volume there is 0.4% smaller. Its gap on the k-mesh is then 0.86 eV. That gives a mean electronic permittivity of 14.70 and no firm static one, with the lowest vibration at 24 cm⁻¹. That relaxation, and any run in PBEsol with phonons or Berry phases, count in this record's times, but not in its values.", "A separate calculation in HSE06, on the structure that is given, and free to go on to a finer k-mesh, gave a mean electronic permittivity of 10.35. HSE06 was usually the nearer to measurement in our tests on magnets, so this record's electronic permittivity and indices may be too high by more than its known error says. But with so narrow a gap HSE06's can be far off too.", "The remaining notes are on the crystal's structure and ground state.", "The crystal lies 16 meV per atom above another structure of this formula, one from Alexandria in space group P2_1/c.", "Without a U, the gap in r²SCAN of a compound with moments on an open d shell can be several times too narrow."]}, "run_times": {"this_property": ["r²SCAN finite-difference Γ-point phonons with their ground state, 2 runs (24 atoms, spin-polarised): 26 min (72 k-points) and 72 min (280 k-points) on 16 vCPUs (AMD EPYC).", "r²SCAN single point with Berry-phase polarisation, 22 runs (24 atoms, 175 k-points, spin-polarised): 2.0 to 6.5 min each on 16 vCPUs (AMD EPYC), summing to 1.7 h.", "HSE06 single point (24 atoms, 24 k-points, spin-polarised): 45 s on 16 vCPUs (AMD EPYC).", "HSE06 DFPT permittivity and Born charges with their ground state (24 atoms, 24 k-points, spin-polarised): 47 min on 32 vCPUs (AMD EPYC).", "PBEsol+U single point (24 atoms, 32 k-points, spin-polarised): 17 s on 4 vCPUs (AMD EPYC).", "PBEsol+U single point, 3 runs (24 atoms, spin-polarised): from 9 s (120 k-points) to 18 s (128 k-points) on 16 vCPUs (AMD EPYC), summing to 41 s.", "PBEsol+U single point with band energies, 6 runs (24 atoms, 120 k-points, spin-polarised): from 18 s (bands at 37 k-points) to 47 s (bands at 146 k-points) on 16 vCPUs (AMD EPYC), summing to 3.0 min.", "PBEsol+U DFPT permittivity and Born charges with their ground state (24 atoms, 72 k-points, 288-point k-mesh for the field's response in a reduced basis, spin-polarised): 16 min on 32 vCPUs (AMD EPYC).", "PBEsol+U relaxation (24 atoms, 54 k-points, spin-polarised, 5 steps): 13 s on 16 vCPUs (AMD EPYC).", "PBEsol+U DFPT Γ-point phonons, permittivity and Born charges with their ground state (24 atoms, 72 k-points, 288-point k-mesh for the field's response in a reduced basis, spin-polarised): 30 min on 32 vCPUs (AMD EPYC).", "PBEsol+U DFPT Γ-point phonons with their ground state (24 atoms, 280 k-points, spin-polarised): 98 min on 32 vCPUs (AMD EPYC).", "Together these used 156 vCPU-hours."]}}